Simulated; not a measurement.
{"formula": "Cu3Mg2SbO6", "space_group": "R-3c", "property": "lattice thermal conductivity", "of": {"temperature_K": 600}, "method": {"name": "the phonons' Boltzmann equation with three-phonon, four-phonon and isotope scattering, and wave-like tunnelling between branches, on forces from r²SCAN", "program": "The DFT code, phono3py 4.13 and FourPhonon 1.3, with our own scripts for the force constants", "known_error": "In our test of r²SCAN near 300 K on 44 crystals that are bonded in three dimensions, it lay typically 13% above single crystals' measured values and 50% above polycrystals', and one in ten was off by a factor of 2."}, "notes": ["The crystal is taken as perfectly ordered, and any mixing of its elements on one kind of site, as in a solid solution, would usually lower the conductivity, and greatly if their masses differ widely.", "The conductivity is a mean over directions, for the perfect lattice as it is at 0 K, whether or not that survives to this temperature.", "The force constants were fitted to the forces in 58 randomly displaced supercells, with Born charges found by perturbation theory with r²SCAN.", "The strongest bonds set the cubic forces' share, which says little of a loosely held atom.", "The carriers' medians are weighted by the heat that each mode carries, and that of the free path needn't be the product of the other two. These medians follow whichever modes still carry the heat, so more scattering can raise them.", "Branches are counted from the lowest at each wavevector.", "The phonons' mesh has 243 wavevectors, and a listed mode's share of the heat is that of all its equivalent wavevectors together. The modes nearest Γ also stand for the longer waves that the mesh misses, so their shares, and those of the lowest frequencies, depend on the mesh. The four-phonon rates are sampled at random, so the lifetime and share of a mode that is scattered mostly that way can be far off.", "Tunnelling between branches is in the conductivity, and is left out of the shares of the heat and of the medians.", "The grains' walls are taken to scatter every phonon. The values by axis within one grain have the bulk crystal's tunnelling.", "Wavevectors q are in the reciprocal axes of the conventional cell.", "The values leave out spin–orbit coupling.", "The remaining notes are on the crystal's structure and ground state.", "r²SCAN puts Cu's and Ag's filled d levels too high, so such a compound's gap is typically 0.8 to 1.5 eV too narrow, and can close."], "caution": "Some of these results are doubtful; see the notes after them.", "structure": {"cell": {"a": 5.351, "c": 34.383}, "sites": [["Cu", "18e", 0.3482, 0, 0.25], ["Mg", "12c", 0, 0, 0.1671], ["Sb", "6b", 0, 0, 0], ["O", "36f", 0.0012, 0.3203, 0.5299]], "relaxed_in": "r²SCAN", "starting_structure": "a calculated one from the Open Quantum Materials Database"}, "values": {"conductivity_W_per_m_K": 6.4, "conductivity_by_axis_W_per_m_K": {"a": 5.9, "b": 5.9, "c": 7.5}, "isotopically_pure_conductivity_W_per_m_K": 6.5, "conductivity_in_100_nm_grains_W_per_m_K": 4.6, "conductivity_by_axis_within_one_100_nm_grain_W_per_m_K": {"a": 4.0, "b": 4.0, "c": 5.8}, "frequency_below_which_heat_is_carried_in_100_nm_grains_cm-1": {"50%": 115, "90%": 299}, "percent_of_heat_by_the_lowest_three_branches_in_100_nm_grains": 31, "lattice_thermal_diffusivity_mm2_per_s": 2.0, "isochoric_heat_capacity_MJ_per_m3_K": 3.24, "heat_carriers": {"median_free_path_nm": 24, "median_speed_km_per_s": 2.9, "median_lifetime_ps": 6.0, "percent_of_heat_capacity_that_carries_half_the_heat": 0.88}, "frequency_below_which_heat_is_carried_cm-1": {"50%": 89, "90%": 265}, "percent_of_heat_by_frequency_cm-1": {"0 to 50": 39, "50 to 100": 15, "100 to 150": 24, "150 to 200": 8, "200 to 250": 3, "250 to 300": 4, "300 to 350": 3, "over 350": 4}, "percent_of_heat_by_branch": {"1": 25, "2": 16, "3": 7, "4": 1, "5": 0, "6": 0, "7 to 72": 51}, "modes_that_carry_the_most_heat": [{"branch": 1, "at": "q = (1/9, 0, 0)", "equivalent_wavevectors": 6, "frequency_cm-1": 18, "speed_km_per_s": 2.4, "lifetime_ps": 150, "percent_of_heat": 8.5}, {"branch": 3, "at": "q = (1/9, 0, 0)", "equivalent_wavevectors": 6, "frequency_cm-1": 46, "speed_km_per_s": 5.1, "lifetime_ps": 14, "percent_of_heat": 3.6}, {"branch": 2, "at": "q = (0, 1/9, 1)", "equivalent_wavevectors": 6, "frequency_cm-1": 48, "speed_km_per_s": 4.1, "lifetime_ps": 19, "percent_of_heat": 3.5}, {"branch": 2, "at": "q = (1/9, 0, 0)", "equivalent_wavevectors": 6, "frequency_cm-1": 28, "speed_km_per_s": 3.4, "lifetime_ps": 31, "percent_of_heat": 3.5}, {"branch": 2, "at": "q = (1/9, 0, 1)", "equivalent_wavevectors": 6, "frequency_cm-1": 48, "speed_km_per_s": 4.2, "lifetime_ps": 19, "percent_of_heat": 3.5}, {"branch": 1, "at": "q = (1/9, 1/9, 0)", "equivalent_wavevectors": 6, "frequency_cm-1": 33, "speed_km_per_s": 2.6, "lifetime_ps": 49, "percent_of_heat": 2.8}, {"branch": 1, "at": "q = (1/9, 0, 1)", "equivalent_wavevectors": 6, "frequency_cm-1": 37, "speed_km_per_s": 3.2, "lifetime_ps": 26, "percent_of_heat": 2.8}, {"branch": 1, "at": "q = (0, 1/9, 1)", "equivalent_wavevectors": 6, "frequency_cm-1": 36, "speed_km_per_s": 3.2, "lifetime_ps": 24, "percent_of_heat": 2.5}], "heat_capacity_weighted_anharmonic_linewidth_percent_of_frequency": 3.1, "that_linewidth_without_four_phonon_scattering_percent": 1.8, "cubic_forces_at_classical_thermal_displacements_percent_of_harmonic": 23, "four_phonon_percent_of_heat_carrying_phonons_scattering": 22, "tunnelling_percent_of_conductivity": 10}, "ground_state": {"method": "r²SCAN", "program": "dft", "energy_above_hull_meV_per_atom": 0, "magnetic_order": "none"}, "notes_on_the_results": {"notes": ["The conductivity would be 47% higher without four-phonon scattering, and unchanged in the relaxation-time approximation. The rise without four-phonon scattering is more than those collisions' share suggests, partly since it rests on modes with little other scattering, which are sampled coarsely.", "Our own correction for the longest sound waves, which phono3py's mesh samples poorly, gives 13% of the conductivity.", "Tunnelling isn't calculated again for the mean values without four-phonon scattering, with one isotope of each element and in grains, but is held at 0.61 W/(m K).", "By the fitted force constants, the lowest optical mode at Γ is 56 cm⁻¹, moving the atoms mostly perpendicular to c, with 45% of its kinetic energy on Sb, 33% on O and 18% on Mg; and the lowest mode of the waves that double the cell, at q = (0, 0, 3/2), is 34 cm⁻¹, moving the atoms mostly perpendicular to c, with 32% of its kinetic energy on Sb, 31% on Cu, 25% on O and 13% on Mg. Under 40 cm⁻¹ the fit can be off by tens of cm⁻¹, and can hide a weak instability.", "A separate calculation of its harmonic spectrum, by frozen waves, found no imaginary mode at its own wavevectors."]}, "run_times": {"this_property": ["Drawing of randomly displaced supercells: 2 s on 4 vCPUs (Intel Xeon).", "r²SCAN single point, 62 runs: from 15 s (72 atoms, 2×2×2 k-mesh) to 71 s (120 atoms, 12 k-points) on 16 vCPUs (AMD EPYC), summing to 33 min.", "r²SCAN DFPT permittivity and Born charges with their ground state (24 atoms, 100 k-points, further k-points of its own for the field's response): 75 s on 16 vCPUs (AMD EPYC).", "phono3py and FourPhonon, phonon Boltzmann transport with three-phonon scattering and randomly sampled four-phonon processes, after a fit of force constants to given forces (24 atoms, 243 three-phonon q-points): 4.2 min on 16 vCPUs (AMD EPYC).", "Together these used 10 vCPU-hours."]}}